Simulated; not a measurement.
{"formula": "Na2CdGe2S6", "space_group": "Cc", "property": "band gap", "method": {"name": "HSE06, without phonons or spin–orbit coupling, but for the values that name the coupling", "program": "dft", "known_error": "In our tests on 150 semiconductors to which it gave 1 to 4 eV, HSE06 missed the measured gap by 0.3 eV on average, and was up to about 1 eV too narrow in ionic ones."}, "structure": {"cell": {"a": 7.338, "b": 12.692, "c": 11.657, "beta": 98.74}, "sites": [["Na", "4a", 0, 0.0091, 0], ["Na", "4a", 0.109, 0.3001, 0.6366], ["Cd", "4a", 0.1693, 0.2503, 0.2895], ["Ge", "4a", 0.0419, 0.6385, 0.512], ["Ge", "4a", 0.3565, 0.0234, 0.7637], ["S", "4a", 0.0962, 0.0553, 0.2746], ["S", "4a", 0.1125, 0.4327, 0.8468], ["S", "4a", 0.304, 0.3417, 0.1265], ["S", "4a", 0.3497, 0.1864, 0.8159], ["S", "4a", 0.3707, 0.2804, 0.485], ["S", "4a", 0.3908, -0.0012, 0.575]], "relaxed_in": "r²SCAN", "starting_structure": "a measured one from the Crystallography Open Database"}, "values": {"band_gap_eV": 3.43, "gap_type": "direct", "valence_top_at": "Γ", "conduction_bottom_at": "Γ", "least_direct_gap_eV": 3.43, "band_gap_with_spin_orbit_eV": 3.43}, "ground_state": {"method": "r²SCAN", "program": "dft", "energy_above_hull_meV_per_atom": 0, "band_gap_eV": 2.8, "magnetic_order": "none"}, "notes_on_the_results": {"notes": ["Spin–orbit coupling doesn't change the gap in r²SCAN on this structure, and so is taken not to change HSE06's."]}, "run_times": {"this_property": ["HSE06 single point with band energies (22 atoms, 18 k-points, bands at 5 k-points): 51 s on 16 vCPUs (AMD EPYC).", "r²SCAN+SOC single point with band energies (22 atoms, 18 k-points, with a search for the band edges over many further k-points): 90 s on 16 vCPUs (AMD EPYC).", "Together these used 38 vCPU-minutes.", "Of these, the runs added for a study of the band edges with spin–orbit coupling (methods run: r²SCAN+SOC) used 24 vCPU-minutes.", "A calculation may also rest on runs that weren't added for it."]}}